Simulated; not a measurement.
{"formula": "CaAu5", "space_group": "F-43m", "property": "orbital make-up of the electronic states", "method": {"name": "r²SCAN, with Löwdin's projections of the states", "program": "our DFT code", "known_error": "In our tests on 61 crystals, our DFT code and VASP agreed within 0.05 eV on a centre and 1 point on a share nine times in ten, but another choice of orbitals often changes a share by 10 to 60% of itself, and typically moves a centre by 0.1 eV, or by 0.3 for an early metal's d and 0.7 for a metal's p."}, "notes": ["Our DFT code projects the states on free atoms' orbitals, made orthogonal by Löwdin's method, and our own script averages over energy, so counts and shares are approximate.", "A shell's centre is the mean energy of the middle 80% of its filled states, over all its element's atoms, and its marks are the means around their 10% and 90% points. Its count includes its share of the bonds, so a formally empty shell has one too.", "Energies are from the Fermi level, and states are counted down to −12 eV. A shell may have gaps between its marks, so its centre is a mean and needn't be a level. Weight in a distant band can pull a mark far out, and the centre too.", "Densities of states are of both spins, and are converged to about 5%, except beside narrow peaks and in dips. Those at the Fermi level are averaged over about 0.1 eV, so beside a steep edge they take in its tail.", "The empty d shell of Ca is projected on for the shares, and not for the counts.", "The d shell of Ca is wide enough to take in part of the neighbours' states, so its weight at the Fermi level can be too high.", "These states are calculated without spin–orbit coupling, which would split Au 5d."], "caution": "Some of these results are doubtful; see the notes after them.", "values": {"filled_shells": {"Au 5d": {"electrons_per_atom": 9.8, "centre_eV": -4.61, "lower_mark_eV": -6.5, "upper_mark_eV": -2.9}}, "states_at_the_fermi_level_per_eV_per_atom": 0.25, "mean_states_per_eV_per_atom_in_ranges_from_the_fermi_level": {"−1.5 to 0 eV": 0.19, "−0.3 to 0 eV": 0.25, "0 to 0.3 eV": 0.34, "0 to 1.5 eV": 0.33}, "shares_at_the_fermi_level_percent": {"Au 5d": 21, "Ca 3d": 11, "the rest": 68}, "states_at_the_fermi_level_per_eV_per_atom_of_its_element": {"Ca 3d": 0.16, "Au 5d": 0.063}}, "structure": {"cell": {"a": 7.794}, "sites": [["Ca", "4a", 0, 0, 0], ["Au", "4c", 0.25, 0.25, 0.25], ["Au", "16e", 0.6247, 0.6247, 0.6247]], "relaxed_in": "r²SCAN", "starting_structure": "a calculated one from the Materials Project"}, "ground_state": {"method": "r²SCAN", "program": "our DFT code", "energy_above_hull_meV_per_atom": 1, "magnetic_order": "none"}, "notes_on_the_results": {"notes": ["Within 1.5 eV of the Fermi level the density of states, per eV and atom and averaged over about 0.1 eV, is highest (0.51) at +0.70 eV. It stays above half of that from +0.03 to +0.97 eV. Within 1.5 eV of the Fermi level it is lowest (0.087) at the upper end of that range.", "The rest of the states lies in shells that aren't named, such as most elements' outer s, or in no orbital, as between the atoms. At the Fermi level it is so large that the named shells are a poor description. Most metals' empty p shells aren't projected on, so their neighbours' counts and shares take in part of that weight.", "The remaining notes are on the crystal's structure and ground state.", "Only estimates put some other structures of this formula higher, so one may still be lower. They rest partly on a stored DFT result in VASP's r²SCAN+rVV10, shifted by a fit to the scale of our DFT code's r²SCAN, and partly on a structure that a learned potential relaxed, and DFT didn't."]}, "run_times": {"this_property": ["Our DFT code, r²SCAN single point with density of states, 2 runs (6 atoms, 8×8×8 k-mesh, 15×15×15 k-mesh for the density of states): 43 to 46 s each on 4 vCPUs (Intel Xeon).", "Of these, the runs added for the analysis of the shells used 2.9 vCPU-minutes.", "Of these, the runs added for the analysis of the Fermi level used 3.1 vCPU-minutes."]}}